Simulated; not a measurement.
{"formula": "Ti3PdAl2", "space_group": "Cmmm", "property": "Bader charges", "method": {"name": "r²SCAN, with Bader's analysis of the density", "program": "our DFT code", "known_error": "In our tests on over 100 crystals, our DFT code's and VASP's mean charges of an element differed by 0.01 e in the median, and by about 0.3 e at most, in perchlorates, where our DFT code's match a calculation with all the electrons."}, "notes": ["Sites are numbered by element in the order of the structure's list, and are given only where an element's atoms differ by 0.05 e or more.", "A Bader charge is not an oxidation state: in a salt it's usually smaller, and in an alloy it also counts how the atoms share the space.", "Our own script averages the atoms' charges, and gives any maximum of the density on a bond between two like atoms of a non-metal or metalloid to those atoms.", "Electrons between the atoms, as in an electride, count as an atom's unless the density has a maximum there.", "The remaining notes are on the crystal's structure and ground state.", "r²SCAN can give a metal moments that are too large, or that the real one lacks, and can choose the wrong order."], "values": {"mean_charges_e": {"Ti": 0.95, "Pd": -2.32, "Al": -0.27}, "charges_of_unlike_sites_e": {"Ti1": 1.07, "Ti2": 0.89}, "mean_basin_volumes_Å3": {"Ti": 12.2, "Pd": 25.3, "Al": 16.9}}, "structure": {"cell": {"a": 3.843, "b": 11.884, "c": 4.189}, "sites": [["Ti", "2a", 0, 0, 0], ["Ti", "4i", 0, 0.3315, 0], ["Pd", "2c", 0.5, 0, 0.5], ["Al", "4j", 0, 0.1593, 0.5]], "relaxed_in": "r²SCAN", "starting_structure": "a calculated one from the Alexandria database"}, "ground_state": {"method": "r²SCAN", "program": "our DFT code", "energy_above_hull_meV_per_atom": 1, "magnetic_order": "antiferromagnetic"}, "run_times": {"this_property": ["Our DFT code, r²SCAN single point with Bader charges (12 atoms, 432 k-points, spin-polarised): 25 s on 16 vCPUs (AMD EPYC)."]}}